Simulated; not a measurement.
{"formula": "NiCr2Te4", "space_group": "Fd-3m", "property": "electric field gradients and quadrupole couplings", "method": {"name": "r²SCAN", "program": "dft", "known_error": "In our tests on 74 crystals, none a known magnet or with a U, 83 quadrupole couplings lay typically 10% from the measured ones, but small ones can be far off, and in four salts with nearly degenerate d orbitals Fe's Mössbauer splittings were mostly 1.6 to 3 times too large."}, "notes": ["The gradients are for atoms at rest. Vzz is the tensor's principal value of largest size. A coupling is the size of eQVzz/h, for the isotope's tabulated quadrupole moment Q (Stone, IAEA, INDC(NDS)-0833, 2021).", "Spin–orbit coupling is left out, which can move the gradients at and beside Te. In our tests it moved some heavy elements' by next to nothing, and Bi's in Bi₂Se₃ by over half.", "The gradients are those of the magnetic state, whose order, uneven filling of the orbitals or slight distortion can give a site a gradient or an asymmetry that the structure's symmetry forbids. Where it makes a site's atoms differ, the largest is given. An NQR line leaves out the hyperfine field of that order, which would split it.", "The remaining notes are on the crystal's structure and ground state.", "r²SCAN can give a metal moments that are too large, or that the real one lacks, and can choose the wrong order."], "caution": "Some of these results are doubtful; see the notes after them.", "structure": {"origin_choice": 2, "cell": {"a": 11.088}, "sites": [["Ni", "8a", 0.125, 0.125, 0.125], ["Cr", "16d", 0.5, 0.5, 0.5], ["Te", "32e", 0.2539, 0.2539, 0.2539]], "relaxed_in": "r²SCAN", "starting_structure": "a calculated one, made by putting other elements into a structure from the Materials Project or the Crystallography Open Database and relaxing it with the learned potential PET-OMat"}, "values": {"sites": {"Ni": {"Vzz_1e21_V_per_m2": 0.0}, "Cr": {"Vzz_1e21_V_per_m2": 0.09, "asymmetry": 0.0, "Vzz_axis": "along ⟨111⟩", "isotope": "53Cr", "quadrupole_coupling_size_MHz": 0.314, "highest_NQR_line_MHz": 0.157}, "Te": {"Vzz_1e21_V_per_m2": null}}}, "ground_state": {"method": "r²SCAN", "program": "dft", "energy_above_hull_meV_per_atom": 32, "magnetic_order": "ferrimagnetic"}, "notes_on_the_results": {"notes": ["In 10²¹ V/m², Vzz comes out as −0.02 (asymmetry 0.00) at Te. That isn't given as a value, since it changes much with the k-points.", "At Cr, a coarser mesh of k-points changes the gradient by 13%.", "Among the atoms of Cr, Vzz lies along 4 different directions.", "By Löwdin's projections, Cr's d orbitals hold 4.92 electrons, and dxy + dx²−y² − (dxz + dyz)/2 − dz² is −0.05, with z along the axis of Vzz. These counts move charge from anions to cations, so they compare only between sites with like neighbours, and to about 0.03 electron. A positive imbalance makes Vzz more positive, but uneven p orbitals, which aren't counted, often outweigh it."]}, "run_times": {"this_property": ["r²SCAN single point with electric field gradients, 2 runs (14 atoms, spin-polarised): 33 s (8×8×8 k-mesh) and 33 s (7×7×7 k-mesh) on 16 vCPUs (AMD EPYC).", "r²SCAN single point (14 atoms, 7×7×7 k-mesh, spin-polarised): 41 s on 16 vCPUs (AMD EPYC).", "Together these used 29 vCPU-minutes."]}}